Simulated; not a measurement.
{"formula": "Bi2Ga2Al2O9", "space_group": "Pbam", "property": "band gap under pressure", "method": {"name": "r²SCAN, from cells of slightly less and more volume with the shape and atoms relaxed, at 0 K", "program": "dft", "known_error": "In our tests of r²SCAN on nine mostly stiff crystals without moments, the gap's dE/d ln V was on average 1.0 eV from the measured one and its dE/dP 7 meV per GPa, though a soft crystal's error per GPa can be many times that."}, "notes": ["The slopes leave out spin–orbit coupling, which can change them.", "The remaining notes are on the crystal's structure and ground state.", "With spin–orbit coupling a gap in r²SCAN is usually too narrow, so it needn't be nearer the real one than the gap without."], "caution": "The crystal's structure or ground state is in some doubt; see the notes after the results.", "structure": {"cell": {"a": 7.866, "b": 8.198, "c": 5.763}, "sites": [["Bi", "4g", 0.1695, 0.3347, 0], ["Ga", "4h", 0.1527, 0.6648, 0.5], ["Al", "4e", 0, 0, 0.2578], ["O", "2d", 0, 0.5, 0.5], ["O", "4g", 0.1407, 0.0715, 0], ["O", "4h", 0.1284, 0.0893, 0.5], ["O", "8i", 0.1294, 0.8001, 0.2438]], "relaxed_in": "r²SCAN", "starting_structure": "a calculated one from the Materials Project"}, "values": {"gap_slope_with_pressure_meV_per_GPa": -23.0, "gap_slope_with_log_volume_eV": 2.67, "least_direct_gap_slope_with_log_volume_eV": 2.67, "hydrostatic_bulk_modulus_GPa": 116}, "ground_state": {"method": "r²SCAN", "program": "dft", "energy_above_hull_meV_per_atom": 0, "band_gap_eV": 3.25, "band_gap_with_spin_orbit_eV": 3.1, "magnetic_order": "none"}, "notes_on_the_results": {"notes": ["With 2% less and more volume (steps of 0.02 in ln V), and the shape and atoms relaxed, the pressure changes by +2.43 and −2.22 GPa, which is a bulk modulus of 116 GPa. Each 1% of volume changes a by 0.41%, b by 0.30% and c by 0.29%.", "The r²SCAN gap changes by −56 meV when squeezed and by +50 meV when stretched, so dE/d ln V is 2.67 eV and dE/dP is −23.0 meV per GPa.", "The gap stays direct, so the least direct gap has nearly the same slope.", "The remaining notes are on the crystal's structure and ground state.", "Learned potentials relaxed some other structures of this formula and put them higher, and DFT didn't calculate them, so one may still be lower.", "Without spin–orbit coupling, a wide gap in r²SCAN of an oxide of Bi is typically within about 10% of the measured edge of absorption."]}, "run_times": {"this_property": ["r²SCAN relaxation in a fixed cell, 6 runs (30 atoms, 120 k-points): from 17 s (2 steps) to 35 s (5 steps) on 16 vCPUs (AMD EPYC), summing to 2.7 min.", "r²SCAN single point with band energies, 3 runs (30 atoms, 24 k-points, bands at 31 k-points): 10 to 11 s each on 16 vCPUs, summing to 32 s.", "Together these used 52 vCPU-minutes."]}}